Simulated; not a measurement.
{"formula": "C12H18O4", "space_group": "P-1", "property": "Bader charges", "method": {"name": "r²SCAN+rVV10, with Bader's analysis of the density", "program": "our DFT code", "known_error": "In our tests on over 100 crystals, our DFT code's and VASP's mean charges of an element differed by 0.01 e in the median, and by about 0.3 e at most, in perchlorates, where our DFT code's match a calculation with all the electrons."}, "notes": ["Sites are numbered by element in the order of the structure's list, and are given only where an element's atoms differ by 0.05 e or more.", "A Bader charge is not an oxidation state: in a salt it's usually smaller, and in an alloy it also counts how the atoms share the space.", "Our own script averages the atoms' charges, and gives any maximum of the density on a bond between two like atoms of a non-metal or metalloid to those atoms.", "The remaining notes are on the crystal's structure and ground state.", "In a crystal of molecules, the gap in r²SCAN+rVV10 was typically 35 to 45% narrower than by G₀W₀ in our tests."], "values": {"mean_charges_e": {"C": 0.31, "H": 0.06, "O": -1.22}, "charges_of_unlike_sites_e": {"C1": 0.02, "C2": -0.02, "C3": -0.01, "C4": 0.04, "C5": 0.03, "C6": 0.04, "C7": -0.03, "C8": 0.01, "C9": 0.0, "C10": 1.63, "C11": 1.63, "C12": 0.43, "H1": 0.01, "H2": 0.01, "H3": 0.0, "H4": 0.01, "H5": 0.02, "H6": 0.02, "H7": -0.02, "H8": 0.02, "H9": 0.01, "H10": 0.08, "H11": 0.02, "H12": -0.01, "H13": 0.02, "H14": 0.05, "H15": 0.65, "H16": 0.09, "H17": 0.05, "H18": 0.08, "O1": -1.23, "O2": -1.24, "O3": -1.16, "O4": -1.26}, "mean_basin_volumes_Å3": {"C": 7.5, "H": 6.3, "O": 16.2}}, "structure": {"cell": {"a": 6.586, "b": 9.582, "c": 9.763, "alpha": 101.14, "beta": 98.82, "gamma": 109.59}, "sites": [["C", "2i", 0.0381, 0.3817, 0.1655], ["C", "2i", 0.0325, 0.078, 0.3511], ["C", "2i", 0.0141, 0.7513, 0.9678], ["C", "2i", 0.0791, 0.1585, 0.233], ["C", "2i", 0.1166, 0.877, 0.8944], ["C", "2i", 0.181, 0.3393, 0.2798], ["C", "2i", 0.1991, 0.4142, 0.4358], ["C", "2i", 0.1959, 0.65, 0.8028], ["C", "2i", 0.3017, 0.8269, 0.8478], ["C", "2i", 0.3246, 0.5802, 0.8888], ["C", "2i", 0.4041, 0.8964, 0.7378], ["C", "2i", 0.4338, 0.8678, 0.317], ["H", "2i", 0.0714, 0.8842, 0.5857], ["H", "2i", 0.0491, 0.0462, 0.6942], ["H", "2i", 0.0412, 0.3758, 0.4668], ["H", "2i", 0.1176, 0.4979, 0.1551], ["H", "2i", 0.1352, 0.2427, 0.0002], ["H", "2i", 0.13, 0.7499, 0.0596], ["H", "2i", 0.1983, 0.1201, 0.1861], ["H", "2i", 0.1883, 0.1009, 0.4256], ["H", "2i", 0.1811, 0.9953, 0.9599], ["H", "2i", 0.1838, 0.6018, 0.6898], ["H", "2i", 0.2595, 0.5392, 0.4563], ["H", "2i", 0.3493, 0.3772, 0.2624], ["H", "2i", 0.3165, 0.387, 0.5073], ["H", "2i", 0.2781, 0.8781, 0.3314], ["H", "2i", 0.383, 0.4011, 0.8932], ["H", "2i", 0.4354, 0.8631, 0.9445], ["H", "2i", 0.4077, 0.7489, 0.2697], ["H", "2i", 0.4476, 0.0882, 0.5796], ["O", "2i", 0.2866, 0.4357, 0.8283], ["O", "2i", 0.4203, 0.827, 0.6248], ["O", "2i", 0.4806, 0.0497, 0.7831], ["O", "2i", 0.4535, 0.6513, 1.0066]], "relaxed_in": "r²SCAN+rVV10", "starting_structure": "a measured one from the Crystallography Open Database"}, "ground_state": {"method": "r²SCAN+rVV10", "program": "our DFT code", "energy_above_hull_meV_per_atom": 130, "magnetic_order": "none"}, "notes_on_the_results": {"notes": ["The basins leave out 3% of the cell, where the density is under 0.001 electrons per bohr³.", "The remaining notes are on the crystal's structure and ground state.", "Its volume ends 8% smaller and its cell's c ends 6% shorter than in the measured structure from which it began. The calculation leaves out thermal and zero-point expansion."]}, "run_times": {"this_property": ["Our DFT code, r²SCAN+rVV10 single point with Bader charges (68 atoms, 72 k-points): 37 s on 16 vCPUs (Intel Xeon)."]}}